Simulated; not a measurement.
{"formula": "Na3MoO4Cl", "space_group": "P4/nmm", "property": "an insulator's quasiparticle gap, as photoemission measures it", "method": {"name": "G₀W₀, starting from the crystal as relaxed in r²SCAN", "program": "dft", "settings": {"start": "r²SCAN"}, "as_run": ["G₀W₀ from r²SCAN, by the DFT code, on the structure that r²SCAN relaxed in the DFT code, with the screening's full dependence on frequency and without spin–orbit coupling or phonons."], "by_quantity": ["band gap, least direct gap: G₀W₀ from r²SCAN"], "in_general": "One step of many-body perturbation theory corrects a starting functional's band edges for screened exchange and correlation. Excitons, phonons and spin–orbit coupling, which usually lower absorption edges, are left out. Started from r²SCAN it averaged 0.1 eV above 24 simple solids' measured gaps, and started from HSE06 0.3, scattering by 0.2. From r²SCAN, shallow filled d levels left gaps too narrow, by 1.4 eV in CuCl and 0.5 in ZnO, probably partly because our basis is incomplete. The DFT code calculates the quasiparticle levels. Our own scripts extrapolate them in plane waves and k-points, interpolate the corrections onto the crystal's denser bands, and for heavy atoms may estimate spin–orbit coupling from its effect in r²SCAN.", "caveats": ["Leaving out phonons usually makes such a gap too wide, but G₀W₀ itself can fall short here, and the two errors then partly cancel: against measured gaps with the phonons' narrowing removed, G₀W₀ from r²SCAN was 0.3 eV too narrow in MgO and 0.9 in LiF."]}, "notes": ["G₀W₀ from r²SCAN, by the DFT code, on the structure that r²SCAN relaxed in the DFT code, with the screening's full dependence on frequency and without spin–orbit coupling or phonons."], "structure": {"origin_choice": 2, "cell": {"a": 7.456, "c": 5.304}, "sites": [["Na", "2c", 0.25, 0.25, 0.3566], ["Na", "4d", 0, 0, 0], ["Mo", "2b", 0.75, 0.25, 0.5], ["O", "8i", 0.25, 0.5602, 0.299], ["Cl", "2c", 0.25, 0.25, 0.8415]], "relaxed_in": "r²SCAN", "starting_structure": "a measured one from the Crystallography Open Database"}, "values": {"band_gap_by_G₀W₀_from_r²SCAN_in_eV": 7.57, "least_direct_gap_by_G₀W₀_from_r²SCAN_in_eV": 7.59, "excess_of_the_least_direct_gap_over_the_band_gap_by_G₀W₀_from_r²SCAN_in_eV": 0.02}, "notes_on_the_results": {"notes": ["Band gap by G₀W₀: 7.57 eV, indirect, from A to Γ. The least direct gap is 7.59 eV, at Γ. Other k-points, in another valley or along a flat band, lie so near an edge in energy that whether the gap is direct is too close to tell. Taken at face value, the valence band is 0.02 eV lower at Z than at A. In r²SCAN the valence-band top is at Z, where G₀W₀'s band is too near its own top to tell which is higher.", "In r²SCAN, G₀W₀'s two edge states lie 4.88 eV apart. That is 0.08 eV more than r²SCAN's gap, so they aren't both r²SCAN's own band edges. With bare exact exchange in place of r²SCAN's exchange and correlation they would lie 15.1 eV apart, so screening takes back 7.5 eV. The quasiparticles' weights Z are 0.76 at the top and 0.82 at the bottom.", "Convergence: 16 k-points, with the screening and the empty bands cut off at 100 eV, give an unconverged 7.43 eV. Extrapolating the mesh, from 8 and 16 points, changes that by 0.00 eV. Extrapolating the basis, by runs with harder PAW files and cutoffs of up to 260 eV on a coarser mesh, and by a remainder that is fitted to higher cutoffs in small cells, changes it by +0.14 eV. The numerical error is about ±0.06 eV, mostly from the basis.", "Leaving out phonons usually makes such a gap too wide, but G₀W₀ itself can fall short here, and the two errors then partly cancel: against measured gaps with the phonons' narrowing removed, G₀W₀ from r²SCAN was 0.3 eV too narrow in MgO and 0.9 in LiF. Spin–orbit coupling changes r²SCAN's gap by under 0.02 eV."], "on_the_method": {"caveats": ["The numerical error is about ±0.06 eV, mostly from the basis."], "uncertainty_of_the_calculation": {"band gap": "0.06 eV"}}}, "run_times": {"this_calculation": ["G₀W₀@r²SCAN quasiparticle energies with their ground state, 5 runs (18 atoms): from 10 s (2 k-points, 742 bands, 100 eV screening cutoff) to 48 s (16 k-points, 742 bands, 100 eV screening cutoff) on 4 vCPUs (AMD EPYC), summing to 2.4 min.", "G₀W₀@r²SCAN quasiparticle energies with their ground state (18 atoms, 2 k-points, 2,879 bands, 260 eV screening cutoff): 48 s on 16 vCPUs (Intel Xeon).", "r²SCAN single point with band energies (18 atoms, 45 k-points, bands at 2 k-points): 6 s on 4 vCPUs (AMD EPYC).", "r²SCAN+SOC single point with band energies (18 atoms, 45 k-points, with a search for the band edges over many further k-points): 14 s on 16 vCPUs (Intel Xeon).", "Together these used 26 vCPU-minutes."]}}